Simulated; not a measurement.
{"formula": "Na2CeP2", "space_group": "P-3m1", "property": "relaxed structure and formation energy", "method": {"name": "r²SCAN", "program": "dft", "known_error": "On compounds other than oxides and halides in our tests, it missed measured formation enthalpies by 0.06 eV per atom and volumes by 1.6% on average. Its competing phases and elements may have used any of our builds. Put on one zero, their energies agreed within 0.13 meV per atom in nine of ten, but about one magnetic run in fifty ended in another state."}, "notes": ["A learned potential took the relaxation's first steps, and DFT finished it. No distortion of lower symmetry was looked for, except any that an order of spins or orbitals brings, so the crystal may be unstable against one.", "The hull is built from a list of measured and predicted phases of these elements, in the same method. Most of those were relaxed by a learned potential and then loosely by DFT, which in a few left the potential's cell as it was.", "The formation energy is relative to bcc Na, fcc Ce and black P (measured enthalpies usually start from red P or else from white P, which lies higher).", "Our list of phases has no other structure of this formula, so none was compared.", "r²SCAN leaves the 4f electron of trivalent Ce at the Fermi level, which can make an insulator a metal. A partly filled 4f shell has several states in r²SCAN, and a calculation can end in one that is up to 0.1 eV per atom above the lowest."], "caution": "Some of these results are doubtful; see the notes after them.", "structure": {"cell": {"a": 4.362, "c": 7.23}, "sites": [["Na", "2d", "1/3", "2/3", 0.3744], ["Ce", "1a", 0, 0, 0], ["P", "2d", "1/3", "2/3", 0.8016]], "relaxed_in": "r²SCAN", "before_relaxation": {"source": "a calculated one from the Alexandria database", "space_group": "P-3m1", "cell": {"a": 4.374, "c": 7.235}, "sites": [["Na", "2d", "1/3", "2/3", 0.3729], ["Ce", "1a", 0, 0, 0], ["P", "2d", "1/3", "2/3", 0.8044]]}}, "values": {"formation_energy_eV_per_atom": -0.956, "energy_above_hull_meV_per_atom": 43, "cohesive_energy_eV_per_atom": 3.54, "band_gap_eV": 0.89, "gap_is_direct": false, "least_direct_gap_eV": 0.94, "density_g_per_cm3": 3.46, "volume_Å3_per_atom": 23.82, "magnetic_order": "none", "dimensions_of_bonding": 3, "is_polar": false, "nearest_neighbours_Å": {"Na–P": 2.82, "Ce–P": 2.9}, "neighbours": {"Na": "4 P (3 at 2.82 and 1 at 3.09 Å) [NaP₄ tetrahedron, angles 101 to 117°]", "Ce": "6 P at 2.90 Å [CeP₆ octahedron, angles 82 to 98°]", "P": "4 Na (3 at 2.82 and 1 at 3.09 Å) and 3 Ce at 2.90 Å"}, "shortest_distances_of_other_pairs_Å": {"Na–Na": 3.11, "Na–Ce": 3.7}, "lowest_mixture_of_other_formulas": [{"formula": "CeP", "space_group": "Fm-3m", "share_of_atoms": 0.4, "formation_energy_eV_per_atom": -1.767, "structure_is_from": "the Materials Project"}, {"formula": "Na3P", "space_group": "P6_3/mmc", "share_of_atoms": 0.343, "formation_energy_eV_per_atom": -0.469, "structure_is_from": "the Materials Project"}, {"formula": "Na5P4", "space_group": "C2/m", "share_of_atoms": 0.257, "formation_energy_eV_per_atom": -0.513, "structure_is_by_analogy": true}], "energy_above_that_mixture_meV_per_atom": 43}, "notes_on_the_results": {"notes": ["Through its 4 P, Na shares edges with 3 Na and 3 Ce, and corners with 6 Na (Na–P–Na 101°) and 6 Ce. Through its 6 P, Ce shares edges with 6 Na and 6 Ce, and corners with 12 Na.", "The relaxed crystal is itself among the listed phases, one built by analogy.", "No moments survive from a start with parallel spins.", "The band gap is indirect, from a point near k = (0.14, 0.14, 0) to A. The least direct gap lies at a point near k = (0.13, 0.13, 0). Here k is in the reciprocal axes of the conventional cell.", "At its size, the gap in r²SCAN is typically 20 to 40% too narrow, by our tests, and can be under half the real one.", "Its Ce comes out tetravalent, with no moment, which is doubtful in a compound without N, O, F or Cl: in our tests Ce was trivalent in all 30 such compounds that had a gap and a measured structure, though most of their formulas ask for that. So the real crystal, if it exists, may have moments on Ce, and then a narrower gap or none, whatever the method's usual error."]}, "run_times": {"relaxation_and_ground_state": ["The learned potential PET-MAD, first guess at the structure, which DFT may not use (5 atoms): 14 s on 4 vCPUs (AMD EPYC).", "r²SCAN single point, 3 runs (5 atoms): from 11 s (108 k-points, spin-polarised) to 13 s (375 k-points) on 4 vCPUs (Intel Xeon), summing to 36 s.", "r²SCAN relaxation (5 atoms, 196 k-points, 5 steps): 13 s on 4 vCPUs (Intel Xeon).", "r²SCAN single point with band energies, 2 runs (5 atoms, 240 k-points): 9 s (bands at 19 k-points) and 19 s (bands at 140 k-points) on 4 vCPUs (Intel Xeon).", "Together these used 6.1 vCPU-minutes."]}}